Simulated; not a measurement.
{"formula": "Zn2SiO4", "space_group": "Pnma", "property": "relaxed structure and formation energy", "method": {"name": "r²SCAN", "program": "dft", "known_error": "On oxides and halides in our tests, it missed measured formation enthalpies by 0.07 eV per atom and volumes by 1% on average. Its competing phases and elements may have used one too. Put on one zero, their energies agreed within 0.13 meV per atom in nine of ten, but about one magnetic run in fifty ended in another state."}, "notes": ["A learned potential took the relaxation's first steps, and DFT finished it. No distortion of lower symmetry was looked for, except any that an order of spins or orbitals brings, so the crystal may be unstable against one.", "The hull is built from a list of measured and predicted phases of these elements, in the same method. Most of those were relaxed by a learned potential and then loosely by DFT, which in a few left the potential's cell as it was.", "A label such as O1 counts that element's sites, in the structure's order.", "The measured crystal that matches it was made under high pressure, and may be only metastable at normal pressure.", "The formation energy is relative to hcp Zn, diamond Si and O₂ molecules.", "A real form can lie above another if it is made at high pressure or temperature. DFT can also misrank two forms, as r²SCAN puts rutile above anatase, and hcp Co above bcc.", "The gap in r²SCAN is typically 20 to 30% too narrow, by our tests."], "values": {"formation_energy_eV_per_atom": -2.249, "energy_above_hull_meV_per_atom": 14, "cohesive_energy_eV_per_atom": 4.96, "band_gap_eV": 3.37, "gap_is_direct": true, "least_direct_gap_eV": 3.37, "density_g_per_cm3": 4.27, "volume_Å3_per_atom": 12.38, "magnetic_order": "none", "dimensions_of_bonding": 3, "is_polar": false, "nearest_neighbours_Å": {"Si–O": 1.63, "Zn–O": 1.96}, "neighbours": {"Zn": "4 O (3 at 1.96 and 1 at 1.98 Å) [ZnO₄ tetrahedron, angles 102 to 122°]", "Si": "4 O at 1.63 Å [SiO₄ tetrahedron]", "O1": "1 Si at 1.63 Å and 2 Zn at 1.96 Å", "O2": "1 Si at 1.63 Å and 2 Zn at 1.96 Å", "O3": "1 Si at 1.63 Å and 2 Zn at 1.96 and 1.98 Å"}, "shortest_distances_of_other_pairs_Å": {"Zn–Si": 3.08, "Zn–Zn": 3.19}, "lowest_mixture_of_other_formulas": [{"formula": "ZnO", "space_group": "P6_3mc", "share_of_atoms": 0.571, "formation_energy_eV_per_atom": -1.636, "structure_is_from": "the Materials Project"}, {"formula": "SiO2", "space_group": "P3_221", "share_of_atoms": 0.429, "formation_energy_eV_per_atom": -3.021, "structure_is_from": "the Materials Project"}], "energy_above_that_mixture_meV_per_atom": -19}, "measured": ["Measured at an unlisted temperature: a = 10.290 Å, b = 6.671 Å and c = 5.069 Å (Liu et al., Physics and Chemistry of Minerals 40, 467, 2013; COD 1544331). That crystal was made under high pressure. The relaxed volume is 0.4% smaller. In the measured cell, the relaxed fractional coordinates put every atom within 0.07 Å of its measured place.", "Measured on Zn2SiO4 (willemite, R-3): band gap 5.4 eV.", "Measured on Zn2SiO4 (willemite, R-3): density 4 g/cm³.", "Measured on Zn2SiO4 (willemite, R-3): density 3.9 g/cm³.", "Measured on Zn2SiO4 (rhombohedral, R-3): density 4.2 g/cm³.", "Measured on Zn2SiO4 (willemite, R-3): formation enthalpy -1644 kJ/mol (298 K).", "Measured on Zn2SiO4 (R-3): formation enthalpy -1643.1 kJ/mol (298 K).", "Measured on Zn2SiO4 (willemite, R-3): formation enthalpy -1636.5 kJ/mol, or -2.423 eV/atom (298 K).", "Measured on Zn2SiO4 (R-3): volume 12.52 Å³/atom (diffraction).", "Measured on Zn2SiO4 (R-3): volume 12.42 Å³/atom (diffraction)."], "structure": {"cell": {"a": 10.279, "b": 6.657, "c": 5.064}, "sites": [["Zn", "8d", 0.156, 0.0004, 0.1755], ["Si", "4c", 0.4079, 0.25, 0.1767], ["O", "4c", 0.0606, 0.25, 0.2383], ["O", "4c", 0.3878, 0.25, 0.8567], ["O", "8d", 0.1629, 0.5497, 0.795]], "relaxed_in": "r²SCAN", "before_relaxation": {"source": "a measured one from the Crystallography Open Database", "space_group": "Pnma", "cell": {"a": 10.29, "b": 6.671, "c": 5.069}, "sites": [["Zn", "8d", 0.1564, 0.0007, 0.1755], ["Si", "4c", 0.4065, 0.25, 0.1785], ["O", "4c", 0.0543, 0.25, 0.238], ["O", "4c", 0.3922, 0.25, 0.85], ["O", "8d", 0.1605, 0.5456, 0.793]]}}, "notes_on_the_results": {"notes": ["Through its 4 O, Zn shares corners with 4 Zn (Zn–O–Zn 108 to 117°) and 4 Si. Through its 4 O, Si shares corners with 8 Zn.", "The crystal lies 14 meV per atom above another structure of this formula, a measured one (COD 9007627) in space group R-3. That structure has a formation energy of −2.263 eV per atom and 12.4 Å³ per atom, and is listed with 42 atoms in its primitive cell. On its own mesh of k-points, that structure's gap is 3.5 eV in r²SCAN.", "The relaxed crystal is itself among the listed phases, one from the Materials Project, and the Materials Project or the COD lists a sample in its space group.", "No moments survive from a start with parallel spins.", "The band gap is direct, at Γ."]}, "run_times": {"relaxation_and_ground_state": ["The learned potential PET-MAD, first guess at the structure, which DFT may not use (28 atoms): 16 s on 4 vCPUs (AMD EPYC).", "r²SCAN single point (28 atoms, 36 k-points, spin-polarised): 15 s on 4 vCPUs (AMD EPYC).", "r²SCAN single point (28 atoms, 108 k-points): 9 s on 16 vCPUs (AMD EPYC).", "r²SCAN relaxation (28 atoms, 36 k-points, 4 steps): 6 s on 16 vCPUs (AMD EPYC).", "r²SCAN single point with band energies (28 atoms, 36 k-points, bands at 54 k-points): 10 s on 16 vCPUs (AMD EPYC).", "r²SCAN single point with band energies (28 atoms, 36 k-points, bands at 4 k-points): 8 s on 4 vCPUs (AMD EPYC).", "Together these used 9.3 vCPU-minutes."]}}